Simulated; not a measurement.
{"formula": "YScV2O8", "space_group": "I-4m2", "property": "band gap", "method": {"name": "HSE06, without phonons or spin–orbit coupling, but for the values that name the coupling", "program": "dft"}, "structure": {"cell": {"a": 6.968, "c": 6.186}, "sites": [["Y", "2a", 0, 0, 0], ["Sc", "2c", 0, 0.5, 0.25], ["V", "2b", 0, 0, 0.5], ["V", "2d", 0, 0.5, 0.75], ["O", "8i", 0.1923, 0, 0.6717], ["O", "8i", 0.3169, 0, 0.0685]], "relaxed_in": "r²SCAN", "starting_structure": "a calculated one, made by putting other elements into a structure from the Materials Project or the Crystallography Open Database and relaxing it with the learned potential PET-OMat"}, "values": {"band_gap_eV": 4.31, "gap_type": "direct", "valence_top_at": "Γ", "conduction_bottom_at": "Γ", "least_direct_gap_eV": 4.31, "band_gap_with_spin_orbit_eV": 4.3}, "ground_state": {"method": "r²SCAN", "program": "dft", "energy_above_hull_meV_per_atom": 17, "band_gap_eV": 3.16, "magnetic_order": "none"}, "notes_on_the_results": {"notes": ["The gap with spin–orbit coupling is HSE06's, less the 0.01 eV that the coupling takes from the gap in r²SCAN on this structure."], "on_the_method": {"known_error": "In our tests on 35 oxides of early transition metals to which it gave over 4 eV, HSE06's gap was always wider than the measured one, mostly an edge of absorption, by 1.0 eV on average."}}, "run_times": {"this_property": ["HSE06 single point (12 atoms, 32 k-points): 10 s on 16 vCPUs (Intel Xeon).", "r²SCAN+SOC single point with band energies (12 atoms, 4×4×4 k-mesh, with a search for the band edges over many further k-points): 18 s on 16 vCPUs (AMD EPYC).", "Together these used 7.5 vCPU-minutes.", "Of these, the runs added for a study of the band edges with spin–orbit coupling (methods run: r²SCAN+SOC) used 4.8 vCPU-minutes.", "A calculation may also rest on runs that weren't added for it."]}}